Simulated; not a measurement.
{"title": "OH* + H* → O* + H₂(g), at two neighbouring top atoms (In–OH and In–H) on otherwise H-covered InN(0001)", "sort": "elimination from an adsorbed fragment", "process": "epitaxy on InN from the vapour, or its doping, pretreatment or contamination", "equation": "OH* + H* → O* + H₂(g)", "surface": "H-covered InN(0001): the face that ends in In. Three top atoms in four bear H, except at the reacting site. The site is two neighbouring top atoms (In and In), of which the first bears OH and the second H. In the equation, * marks a group on the surface.", "series": [{"series": "elimination from an adsorbed fragment, as the crystal changes (reaction: OH* + H* → O* + H₂(g); face: (0001); cover of the other sites: H; site: two neighbouring top atoms)", "what_changes": "the crystal", "here": "InN, at two neighbouring top atoms (In–OH and In–H), with one top atom in four uncovered"}, {"series": "elimination from an adsorbed fragment, as the reaction changes (crystal: InN; face: (0001); cover of the other sites: H; site: two neighbouring top atoms)", "what_changes": "the reaction", "here": "OH* + H* → O* + H₂(g), at two neighbouring top atoms (In–OH and In–H), with one top atom in four uncovered"}], "method": {"slab": "The slab has 8 atomic layers, and was built at the bulk's r²SCAN+rVV10 lattice constants. Its lowest two layers are held, as is the underside's ending of H on three dangling bonds in four and BF₃ on the fourth. The top's reconstruction and cover were chosen, and weren't tested against others. For this record DFT relaxed all but the 45 held atoms of the slab's 127 (In₄₈B₃N₄₈H₁₈OF₉), in a periodic cell of 12.25 by 12.25 Å at 120° (1.30 nm²) that is 27.5 Å high.", "dft": "Plane-wave PAW DFT in our DFT code, with a cutoff of 570 eV (around which the plane waves fade out), a 2×2 mesh of k-points shifted from Γ by 0.5 and 0.5 of a step, Gaussian smearing of 0.02 eV and a dipole correction. Each gas is one molecule in a box, at the same cutoff. Structures were converged on r²SCAN+rVV10's own forces, to 0.03 eV/Å unless a doubt says otherwise, by our optimiser, in which a learned potential only chooses the next point. Each energy is then a single point with a search for lower electronic states, magnetic ones included. The values in HSE06-D3(BJ), rev-vdW-DF2, RPBE and ωB97M-V are such single points on r²SCAN+rVV10's structures, and not those methods' own minima or saddles. RPBE has no dispersion term, so can put a state that dispersion binds, as it does a large adsorbed molecule, far too high.", "search": "Paths were searched with the potential PET-MAD (PET-MAD-S 1.6, learned from r²SCAN without spin), with D3(BJ) added. From 2 choices of reacting atoms it relaxed 95 poses with the bonds half made, tried to climb from 2 of them to saddles, and drove the bonds from 10 other starts, and found 12 paths, repeats included. The choices were of these sorts: the group's H leaves with the other site's H; the group's H leaves with the other site's H, and its O atom bonds to that site. 2 of the lowest paths were then tried in DFT. The record gives one that runs downhill from the gas if there is one, and otherwise the lowest, preferring those without side reactions. Each saddle has a negative curvature in DFT, and was followed down on both sides. A lower path, or another reaction altogether, may exist.", "zero_point_terms": "They are harmonic, from the vibrations of 9 atoms at and around the reacting bonds, with all the others held. Each is for r²SCAN+rVV10's own states, and needn't suit a method whose value is between others.", "warnings": "The optimiser's points go through the program's interface for dynamics, which can warn of a trajectory's energy whenever the search jumps to an unrelated structure. A real change of electronic state at a given structure shows against its single point, and is then listed as a doubt."}, "known_errors": ["This sort of step hasn't been checked against measurements. Where 17 of our saddles' energies from the gas were set against experiments, mostly for small molecules on silicon and metals, r²SCAN+rVV10 was off by 0.38 eV on average (70% of their mean size), and too low in 16. On the same structures the error was 0.30 eV (55%) in rev-vdW-DF2, 0.28 eV (51%) in RPBE.", "In 94 random steps of this kind, a second search with two to four times the tries found a path more than 0.1 eV lower, or one with no barrier, in 6, where barriers averaged 1.0 eV. Six slower ones hadn't ended, and neither search can find a mechanism that wasn't among its routes.", "On our structures, mostly of non-metals, VASP's single points repeated 133 of r²SCAN+rVV10's barriers to 0.008 eV on average (1% of their mean size), and 159 reaction energies to 0.012 eV (1%). A finer k-mesh moved such values by under 0.01 eV on average (under 1%), and by 0.17 eV at most.", "Energies are electronic ones, extrapolated to no smearing, with no zero-point, thermal or entropy terms and no spin–orbit coupling. They hold for this slab and coverage, and the slab's size wasn't varied for this case."], "doubts": ["Some of these results are doubtful; see the notes after them."], "reacting_bonds": {"site_and_mechanism": "the group's H leaves with the other site's H", "bonds_to_form": ["H127–H125"], "bonds_to_break": ["O126–H127", "In3–H125"]}, "outcome": "One saddle was found on the path.", "values": [{"quantity": "barrier", "definition": "The energy of the saddle less that of the surface before the step.", "eV": {"r²SCAN+rVV10": 1.32, "HSE06-D3(BJ)": 1.47, "rev-vdW-DF2": 1.24, "RPBE": 1.28, "ωB97M-V": 1.62}, "agreement": "The slab's 4 methods with dispersion span 0.38 eV, or 29% of r²SCAN+rVV10's value.", "zero_point_term_to_add_eV": {"r²SCAN+rVV10": -0.09}}, {"quantity": "reverse barrier", "definition": "The energy of the saddle less that of the path's end.", "eV": {"r²SCAN+rVV10": 0.39, "HSE06-D3(BJ)": 0.37, "rev-vdW-DF2": 0.43, "RPBE": 0.5, "ωB97M-V": 0.45}, "agreement": "The slab's 4 methods with dispersion span 0.08 eV, or 21% of r²SCAN+rVV10's value.", "zero_point_term_to_add_eV": {"r²SCAN+rVV10": 0.0}}, {"quantity": "reaction energy", "definition": "The energy of the products apart less that of the surface before the step. It's negative where the step releases energy. The surface after was relaxed from this path's end, and may not be in its lowest form.", "eV": {"r²SCAN+rVV10": 1.07, "HSE06-D3(BJ)": 1.25, "rev-vdW-DF2": 0.9, "RPBE": 0.73, "ωB97M-V": 1.32}, "agreement": "The slab's 4 methods with dispersion agree on the sign, and span 0.42 eV, or 39% of r²SCAN+rVV10's value. RPBE, without dispersion, has the same sign as r²SCAN+rVV10.", "zero_point_term_to_add_eV": {"r²SCAN+rVV10": -0.18}}, {"quantity": "reaction energy before anything leaves", "definition": "The energy of the path's end less that of the surface before the step.", "eV": {"r²SCAN+rVV10": 0.93, "HSE06-D3(BJ)": 1.1, "rev-vdW-DF2": 0.81, "RPBE": 0.78, "ωB97M-V": 1.17}, "agreement": "The slab's 4 methods with dispersion agree on the sign, and span 0.36 eV, or 39% of r²SCAN+rVV10's value. RPBE, without dispersion, has the same sign as r²SCAN+rVV10.", "zero_point_term_to_add_eV": {"r²SCAN+rVV10": -0.09}}, {"quantity": "desorption energy of what leaves", "definition": "The energy of the products apart less that of the path's end. It includes the surface's relaxation afterwards, and no barrier to it was searched for.", "eV": {"r²SCAN+rVV10": 0.13, "HSE06-D3(BJ)": 0.15, "rev-vdW-DF2": 0.09, "RPBE": -0.05, "ωB97M-V": 0.16}, "agreement": "The slab's 4 methods with dispersion agree on the sign, and span 0.07 eV, or 54% of r²SCAN+rVV10's value. RPBE, without dispersion, has the opposite sign to r²SCAN+rVV10.", "zero_point_term_to_add_eV": {"r²SCAN+rVV10": -0.09}}], "rate_constants": {"about": "log₁₀ of rates in s⁻¹ over one saddle at one site, by harmonic transition-state theory. Each takes its method's energies, and r²SCAN+rVV10's quantum vibrations of the atoms that the zero-point terms cover, with those under 50 cm⁻¹ raised to that. The spread is that of the methods with dispersion. It isn't the whole error, since tunnelling, other paths, anharmonic motion and the other atoms' entropy are left out. None is given where a barrier is too low for the theory, or from a molecule that the method binds by under 3kT. They haven't been checked against measurements, and aren't rates of growth or etching.", "tables": [{"of": "From the surface before the step over the saddle.", "rates": [{"celsius": 400, "log10_per_second": {"r²SCAN+rVV10": 3.3, "HSE06-D3(BJ)": 2.2, "rev-vdW-DF2": 3.9, "RPBE": 3.7, "ωB97M-V": 1.1}, "spread_in_decades": 2.8}, {"celsius": 550, "log10_per_second": {"r²SCAN+rVV10": 5.0, "HSE06-D3(BJ)": 4.1, "rev-vdW-DF2": 5.5, "RPBE": 5.3, "ωB97M-V": 3.2}, "spread_in_decades": 2.3}, {"celsius": 700, "log10_per_second": {"r²SCAN+rVV10": 6.2, "HSE06-D3(BJ)": 5.4, "rev-vdW-DF2": 6.6, "RPBE": 6.4, "ωB97M-V": 4.6}, "spread_in_decades": 2.0}]}]}, "states": {"about": "All of these are r²SCAN+rVV10's, unless a key names another method. An atom's number is its place in the cell, and a bonded neighbour is any atom within about 1.3 times the sum of the covalent radii, which at a saddle can be a mere contact. Energies count from the surface before the step, with any arriving gas far away. An imaginary wavenumber is from DFT's curvature along a direction that the optimiser's model gave, so its size is a lower limit. Stiff vibrations are the harmonic ones above 1300 cm⁻¹, of the atoms around the reacting bonds alone. A slab's gap and edges are those of the whole thin slab at its k-points, surface states and underside included, so they aren't the material's own. Those points omit Γ, so they can overstate even the slab's gap, and serve only to compare states. Where a molecule has no bound empty level, its LUMO is a state of its box. The dipole is the whole cell's, and is positive where its positive end is on top.", "in_order": [{"state": "the surface before the step", "is": "a minimum", "energy_eV": 0.0, "lengths_Å": {"H127–H125": 2.35, "O126–H127": 0.96, "In3–H125": 1.74}, "stiff_vibrations_per_cm": [1738, 3780], "bonded_neighbours_Å": {"In3": "H125 1.74, N13 2.18, N17 2.19, N15 2.21", "H125": "In3 1.74", "O126": "H127 0.96, In6 2.22, In1 2.23", "H127": "O126 0.96"}, "bader_charges_e": {"In3": 1.43, "H125": -0.37, "O126": -1.26, "H127": 0.58}, "gap_eV": {"r²SCAN+rVV10": 1.35, "HSE06-D3(BJ)": 1.98}, "band_edges_from_the_vacuum_eV": {"r²SCAN+rVV10": {"highest_filled": -6.39, "lowest_empty": -5.04}, "HSE06-D3(BJ)": {"highest_filled": -6.83, "lowest_empty": -4.85}}, "dipole_e_Å": 0.94}, {"state": "the path's start", "is": "a minimum", "energy_eV": 0.0, "lengths_Å": {"H127–H125": 2.35, "O126–H127": 0.96, "In3–H125": 1.74}}, {"state": "the saddle", "is": "a saddle", "energy_eV": 1.32, "lengths_Å": {"H127–H125": 0.88, "O126–H127": 1.48, "In3–H125": 2.09}, "angles_deg": {"O126–H127–H125": 162, "In3–H125–H127": 80}, "imaginary_wavenumber_per_cm": 816, "stiff_vibrations_per_cm": [1390, 2364], "bonded_neighbours_Å": {"In3": "H125 2.09, H127 2.12, N13 2.13, N17 2.14, N15 2.19, O126 2.50", "H125": "H127 0.88, In3 2.09", "O126": "In6 2.14, In1 2.15, In3 2.50", "H127": "H125 0.88, In3 2.12"}, "bader_charges_e": {"In3": 1.6, "H125": -0.29, "O126": -1.21, "H127": 0.29}, "gap_eV": {"r²SCAN+rVV10": 1.35, "HSE06-D3(BJ)": 1.97}, "dipole_e_Å": 0.88}, {"state": "the path's end", "is": "a minimum", "energy_eV": 0.93, "lengths_Å": {"H127–H125": 0.75, "O126–H127": 2.62, "In3–H125": 2.75}, "stiff_vibrations_per_cm": [4274], "bonded_neighbours_Å": {"In3": "N13 2.15, N17 2.16, N15 2.21, O126 2.18", "H125": "H127 0.75", "O126": "In6 2.16, In1 2.17, In3 2.18", "H127": "H125 0.75"}, "bader_charges_e": {"In3": 1.62, "H125": -0.01, "O126": -1.21, "H127": 0.01}, "gap_eV": {"r²SCAN+rVV10": 1.32, "HSE06-D3(BJ)": 1.94}, "dipole_e_Å": 0.94, "other_bonds_since_the_reactants": "In3–O126 formed"}, {"state": "the surface after the step", "is": "a minimum", "bonded_neighbours_Å": {"In3": "N13 2.15, N17 2.16, N15 2.20, O126 2.17", "O126": "In6 2.17, In3 2.17, In1 2.18"}, "bader_charges_e": {"In3": 1.6, "O126": -1.21}, "gap_eV": {"r²SCAN+rVV10": 1.32, "HSE06-D3(BJ)": 1.94}, "band_edges_from_the_vacuum_eV": {"r²SCAN+rVV10": {"highest_filled": -6.46, "lowest_empty": -5.14}, "HSE06-D3(BJ)": {"highest_filled": -6.89, "lowest_empty": -4.95}}, "dipole_e_Å": 0.88, "other_bonds_since_the_reactants": "In3–O126 formed"}, {"state": "the leaving gas", "is": "a molecule of H₂", "lengths_Å": {"H127–H125": 0.74}, "stiff_vibrations_per_cm": [4431], "bonded_neighbours_Å": {"H125": "H127 0.74", "H127": "H125 0.74"}, "bader_charges_e": {"H125": 0.0, "H127": 0.0}, "homo_lumo_gap_eV": {"r²SCAN+rVV10": 10.91, "HSE06-D3(BJ)": 11.49}}]}, "structures": {"about": "Positions in Å of the reacting groups and the atoms that hold them, with the vacuum along +z. The slab is periodic in its plane, so two bonded atoms may be printed a cell apart. The minima and saddles are r²SCAN+rVV10's.", "the path's start": "In1 4.07 0.14 17.15; In3 1.02 1.76 17.40; In6 4.06 3.37 17.14; N13 2.01 0.01 16.57; N15 -1.01 1.73 16.54; N17 2.01 3.53 16.56; H125 0.82 1.82 19.13; O126 3.78 1.76 18.64; H127 3.16 1.75 19.38", "the saddle": "In1 4.04 0.17 17.21; In3 1.15 1.76 17.17; In6 4.03 3.34 17.20; N13 2.00 -0.07 16.49; N15 -0.96 1.75 16.61; N17 2.00 3.61 16.49; H125 1.12 1.78 19.27; O126 3.30 1.76 18.45; H127 1.99 1.77 19.12", "the path's end": "In1 4.00 0.17 17.19; In3 1.23 1.76 17.20; In6 3.99 3.35 17.18; N13 1.98 -0.11 16.45; N15 -0.91 1.75 16.66; N17 1.98 3.64 16.45; H125 0.18 1.45 19.73; O126 3.09 1.77 18.35; H127 0.91 1.64 19.79"}, "notes_on_the_results": {"doubts": ["As relaxed, the surface differs from the surface as it was built and described: it has gained 1 In–O bond."]}, "run_times": ["relaxations with the learned potential PET-MAD and D3(BJ) (127 atoms): 108 s on 8 vCPUs (AMD EPYC).", "search for the step's paths with the learned potential PET-MAD and D3(BJ) (127 atoms): 398 s on 16 vCPUs (AMD EPYC).", "r²SCAN+rVV10 relaxation in our DFT code, with the learned potential PET-MAD choosing the steps, 2 runs (125 to 127 atoms): 113 to 132 s each on 16 vCPUs (AMD EPYC, Intel Xeon).", "r²SCAN+rVV10 single point in our DFT code, with a search for lower electronic states, 6 runs (125 to 127 atoms): 152 to 360 s each on 16 vCPUs (AMD EPYC, Intel Xeon, Intel Xeon 6975P-C).", "r²SCAN+rVV10 search for saddles and their ends in our DFT code, with the learned potential PET-MAD choosing the steps (127 atoms): 873 s on 16 vCPUs (AMD EPYC).", "r²SCAN+rVV10 relaxation of a molecule in our DFT code, with the learned potential PET-MAD choosing the steps (2 atoms): 16 s on 8 vCPUs (AMD EPYC).", "r²SCAN+rVV10 single point of a molecule in our DFT code, with a search for lower electronic states (2 atoms): 43 s on 8 vCPUs (AMD EPYC 9755).", "rev-vdW-DF2 single point of a molecule in our DFT code, with a search for lower electronic states (2 atoms): 12 s on 8 vCPUs (AMD EPYC).", "RPBE single point of a molecule in our DFT code, with a search for lower electronic states (2 atoms): 7 s on 8 vCPUs (AMD EPYC).", "HSE06-D3(BJ) single point of a molecule in our DFT code, with a search for lower electronic states (2 atoms): 12 s on 8 vCPUs (AMD EPYC).", "ωB97M-V single point of a molecule in our DFT code, with a search for lower electronic states (2 atoms): 31 s on 8 vCPUs (AMD EPYC).", "rev-vdW-DF2 single point in our DFT code, with a search for lower electronic states (127 atoms): 177 s on 16 vCPUs (AMD EPYC).", "RPBE single point in our DFT code, with a search for lower electronic states (127 atoms): 179 s on 16 vCPUs (AMD EPYC 9755).", "HSE06-D3(BJ) single point in our DFT code, with a search for lower electronic states (127 atoms): 1,114 s on 16 vCPUs (AMD EPYC).", "a run of our DFT code that needed more memory, 2 runs (125 to 127 atoms): 1,547 to 2,730 s each on 16 vCPUs (AMD EPYC, Intel Xeon).", "ωB97M-V single point in our DFT code, with a search for lower electronic states (127 atoms): 88 s on one H100.", "rev-vdW-DF2 single points on 3 structures in our DFT code, with a search for lower electronic states (127 atoms): 404 s on 16 vCPUs (AMD EPYC).", "RPBE single points on 3 structures in our DFT code, with a search for lower electronic states (127 atoms): 593 s on 16 vCPUs (Intel Xeon).", "HSE06-D3(BJ) single points on 3 structures in our DFT code, with a search for lower electronic states (127 atoms): 4,490 s on 16 vCPUs (Intel Xeon).", "ωB97M-V single points on 3 structures in our DFT code, with a search for lower electronic states (127 atoms): 256 s on one H100.", "r²SCAN+rVV10 force constants by finite differences in our DFT code, 4 runs (125 to 127 atoms): 979 to 2,026 s each on 16 vCPUs (AMD EPYC, Intel Xeon).", "r²SCAN+rVV10 force constants by finite differences in our DFT code (2 atoms): 62 s on 8 vCPUs (AMD EPYC 9755)."]}